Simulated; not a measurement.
{"formula": "CaTiPt2Zn", "space_group": "I-4m2", "property": "relaxed structure and formation energy", "method": {"name": "r²SCAN", "program": "our DFT code", "known_error": "On alloys and other crystals with few anions or none in our tests, it missed measured formation enthalpies by 0.05 eV per atom and volumes by 1.5% on average. Its competing phases and elements may have used any of our builds. Put on one zero, their energies agreed within 0.13 meV per atom in nine of ten, but about one magnetic run in fifty ended in another state."}, "notes": ["A learned potential took the relaxation's first steps, and DFT finished it. No distortion of lower symmetry was looked for, except any that an order of spins or orbitals brings, so the crystal may be unstable against one.", "The values with spin–orbit coupling rest on a further run, with no atom moved. All the others leave it out. In our tests on six compounds, our DFT code and VASP differed by 0.01 eV per atom on average in the coupling's effect on the formation energy.", "The hull is built from a list of measured and predicted phases of these elements, in the same method. Most of those were relaxed by a learned potential and then loosely by DFT, which in a few left the potential's cell as it was.", "In our tests the cohesive energies of 22 transition metals missed by 0.4 eV per atom on average, and a compound carries its elements' errors in proportion.", "The states at the Fermi level are averaged over about 0.1 eV.", "Our list of phases has no other structure of this formula, so none was compared."], "values": {"formation_energy_eV_per_atom": -0.845, "energy_above_hull_meV_per_atom": 74, "cohesive_energy_eV_per_atom": 4.77, "band_gap_eV": 0.0, "states_at_fermi_level_per_eV_per_atom": 0.78, "unenhanced_sommerfeld_coefficient_mJ_per_K2_per_mol_of_atoms": 1.84, "density_g_per_cm3": 9.47, "volume_Å3_per_atom": 19.06, "magnetic_order": "none", "formation_energy_with_spin_orbit_eV_per_atom": -0.835, "band_gap_with_spin_orbit_eV": 0.0, "states_at_fermi_level_with_spin_orbit_per_eV_per_atom": 0.67, "dimensions_of_bonding": 3, "is_polar": false, "nearest_neighbours_Å": {"Pt–Zn": 2.57, "Ti–Pt": 2.57, "Ca–Pt": 3.15}, "neighbours": {"Ca": "8 Pt at 3.15 Å, 4 Ti at 3.54 Å and 4 Zn at 3.54 Å", "Ti": "4 Pt at 2.57 Å, 4 Zn at 2.86 Å and 4 Ca at 3.54 Å", "Pt": "2 Ti at 2.57 Å, 2 Zn at 2.57 Å, 1 Pt at 2.65 Å and 4 Ca at 3.15 Å", "Zn": "4 Pt at 2.57 Å, 4 Ti at 2.86 Å and 4 Ca at 3.54 Å"}, "lowest_mixture_of_other_formulas": [{"formula": "CaPtZn", "space_group": "Pnma", "share_of_atoms": 0.6, "formation_energy_eV_per_atom": -0.862, "structure_is_by_analogy": true}, {"formula": "TiPt", "space_group": "P2_1/m", "share_of_atoms": 0.4, "formation_energy_eV_per_atom": -1.005, "structure_is_by_analogy": true}], "energy_above_that_mixture_meV_per_atom": 74}, "structure": {"cell": {"a": 4.047, "c": 11.634}, "sites": [["Ca", "2a", 0, 0, 0], ["Ti", "2c", 0, 0.5, 0.25], ["Pt", "4e", 0, 0, 0.3862], ["Zn", "2d", 0, 0.5, 0.75]], "relaxed_in": "r²SCAN", "before_relaxation": {"source": "a calculated one from the Alexandria database", "space_group": "I-4m2", "cell": {"a": 4.063, "c": 11.78}, "sites": [["Ca", "2a", 0, 0, 0], ["Ti", "2c", 0, 0.5, 0.25], ["Pt", "4e", 0, 0, 0.3867], ["Zn", "2d", 0, 0.5, 0.75]]}}, "notes_on_the_results": {"notes": ["The formation energy is relative to fcc Ca, ω-Ti (lower in r²SCAN than its usual form), fcc Pt and hcp Zn.", "No lower state came from starting with parallel or opposed spins."]}, "run_times": {"relaxation_and_ground_state": ["The learned potential PET-MAD, first guess at the structure, which DFT may not use (5 atoms): 16 s on 4 vCPUs (AMD EPYC).", "Our DFT code, r²SCAN single point, 14 runs: from 7 s (5 atoms, 400 k-points, light settings) to 41 s (10 atoms, 196 k-points, spin-polarised, light settings) on 4 vCPUs, summing to 4.6 min.", "Our DFT code, r²SCAN single point, 3 runs (10 atoms, spin-polarised, light settings): from 10 s (200 k-points) to 13 s (288 k-points) on 16 vCPUs (AMD EPYC), summing to 34 s.", "Our DFT code, r²SCAN relaxation, 2 runs (5 atoms): 13 s (400 k-points, 5 steps) and 45 s (864 k-points, 4 steps) on 4 vCPUs.", "Our DFT code, r²SCAN single point with band energies (5 atoms, 512 k-points, bands at 187 k-points): 33 s on 4 vCPUs (Intel Xeon).", "Our DFT code, r²SCAN single point with density of states (5 atoms, 243 k-points, 1,944-point k-mesh for the density of states): 23 s on 4 vCPUs (Intel Xeon).", "Our DFT code, r²SCAN+SOC single point with density of states (5 atoms, 243 k-points, 1,944-point k-mesh for the density of states): 12 s on 16 vCPUs (AMD EPYC).", "Together these used 39 vCPU-minutes."]}}